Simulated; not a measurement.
{"series": "interstitial Zn in a stack of amorphous Al₂O₃ on amorphous In₃GaZn₂O₈, by its depth at interface 1, amorphous In₃GaZn₂O₈ under amorphous Al₂O₃", "what_changes": "its depth, and with it the local bonds and strain, and the potential of any built-in field, which in a glass is an accident of this small cell", "about": "These values are gathered from the members' own records, and the series may have further members that aren't given here. A pair of members is compared in the methods that have both. The methods disagree on it if two put it in opposite orders, each by more than any stated margin, and it's otherwise too close to tell if one is within that margin. Signs are counted likewise. A percentage is null where the mean size is within the margin. Agreement between methods doesn't show that they're right.", "quantities": [{"quantity": "the formation energy of charge +2, in eV, with atoms exchanged with their elements and the Fermi level at the valence edge of amorphous In₃GaZn₂O₈", "methods_and_checks": ["Plane-wave PAW DFT, with waves that fade out about a cutoff of 510 eV and end at 561, the one k-point (¼, ¼, ¼) and 0.01 eV of Gaussian smearing. The meta-GGA r²SCAN and the screened hybrid HSE06 each relaxed all the atoms, at a fixed lattice. Each cell is a periodic stack of 200 to 350 atoms or so, and a charge's images are corrected for in a model of layered dielectrics. Each charge has the lowest form that a search found near that site with the charge kept at the defect. Where a level lies outside the stack's gap, one of its charges is only metastable, and may lie several eV over a form that gives its carrier to the bands. A layer's band edges are calculated apart, in the same functional on a k-mesh, and lined up by the potential at its inner atoms. They are the bulk material's, and lack a thin layer's confinement, though a monolayer's are those of the lone sheet. A crystal's have r²SCAN's shift from spin–orbit coupling, which nothing else has, and a glass's lie in the tails of its bands. Against 10 measured levels of dangling bonds at Si and SiC under SiO₂, HSE06 was 0.58 eV off on average (28% of the gap). That failed our check, as it did no better between like cases than predicting no change. On Si its +1/0 levels were on average 0.31 eV too low (28%), and its 0/−1 levels 0.13 eV too high (12%). On SiC those of a C adatom over a second-layer C, which may not be the measured centre, were 2.01 eV too high (62%). Against 46 measured levels of main-group defects in bulk crystals, placed in the middle of such stacks' channels, HSE06 gave a value for 43, and was 0.13 eV off on average (7% of the gap). That missed our marks, but beat predicting no change between like cases. Against 24 measured levels of transition metals placed likewise, HSE06 was 0.18 eV off on average (13% of the gap). That passed our check. Against 9 measured levels in insulators, which are less surely assigned, HSE06 gave a value for 7, and was 0.54 eV off on average (8% of the insulator's calculated gap), mostly too low. That missed our marks, but beat predicting no change between like cases. Against 36 measured valence offsets at insulators, HSE06 was 0.73 eV off on average (36% of their size), mostly too low. That missed our marks, but beat predicting no change between like cases. HSE06's isotropic hyperfine couplings were a median of 22% from 9 measured ones. That missed our marks, but beat predicting no change between like cases."], "members": [{"member": "5.1 Å into the amorphous In₃GaZn₂O₈ from interface 1, amorphous In₃GaZn₂O₈ under amorphous Al₂O₃ (started beside O248)", "note": "In HSE06 these atoms have left their sites in the clean stack, by up to 1.9 Å: in charge +2, In6. The energies and levels of such a charge include that rearrangement.", "HSE06": -5.51, "HISS": -6.84, "r²SCAN": -3.87}, {"member": "0.3 Å into the amorphous In₃GaZn₂O₈ from interface 1, amorphous In₃GaZn₂O₈ under amorphous Al₂O₃ (started beside O253)", "note": "A cell of twice the area moves HSE06's energy of charge +2 by +0.15 eV, so the values aren't converged to better than that.", "HSE06": -4.57, "HISS": -5.56, "r²SCAN": -3.01}, {"member": "0.3 Å into the amorphous In₃GaZn₂O₈ from interface 1, amorphous In₃GaZn₂O₈ under amorphous Al₂O₃ (started beside O83)", "note": "A cell of twice the area moves HSE06's energy of charge +2 by +0.16 eV, so the values aren't converged to better than that.", "HSE06": -4.57, "HISS": -5.56, "r²SCAN": -3.01}, {"member": "1.6 Å into the amorphous Al₂O₃ from interface 1, amorphous In₃GaZn₂O₈ under amorphous Al₂O₃ (started beside O134)", "note": "In HSE06 these atoms have left their sites in the clean stack, by up to 1.9 Å: in charge +2, In25. The energies and levels of such a charge include that rearrangement. A cell of twice the area moves HSE06's energy of charge +2 by +0.23 eV, so the values aren't converged to better than that.", "HSE06": -4.15, "HISS": -5.34, "r²SCAN": -2.53}, {"member": "2.8 Å into the amorphous Al₂O₃ from interface 1, amorphous In₃GaZn₂O₈ under amorphous Al₂O₃ (started beside O115)", "note": "A cell of twice the area moves HSE06's energy of charge +2 by +0.22 eV, so the values aren't converged to better than that.", "HSE06": -5.35, "HISS": -6.48, "r²SCAN": -3.65}, {"member": "4.9 Å into the amorphous Al₂O₃ from interface 2, amorphous In₃GaZn₂O₈ over amorphous Al₂O₃ (started beside O79)", "note": "Its own record counts from the other face of amorphous In₃GaZn₂O₈, whose edge differs by +0.11 eV in HSE06. A cell of twice the area moves HSE06's energy of charge +2 by +0.34 eV, so the values aren't converged to better than that.", "HSE06": -5.67, "HISS": -7.0, "r²SCAN": -3.87}], "agreement": {"margin": 0.05, "all methods": {"on_each_member's_sign": {"agree": 6, "disagree": 0}, "on_each_pair's_order": {"agree": 13, "disagree": 0, "too_close_to_tell": 2}}, "HISS against HSE06": {"on_each_member's_sign": {"agree": 6, "disagree": 0}, "on_each_pair's_order": {"agree": 14, "disagree": 0, "too_close_to_tell": 1}, "mean_difference": -1.16, "mean_absolute_difference_as_percent_of_the_mean_size": 23.3, "mean_absolute_difference_in_changes_between_members_as_percent_of_their_mean_size": 24.8}, "r²SCAN against HSE06": {"on_each_member's_sign": {"agree": 6, "disagree": 0}, "on_each_pair's_order": {"agree": 13, "disagree": 0, "too_close_to_tell": 2}, "mean_difference": 1.65, "mean_absolute_difference_as_percent_of_the_mean_size": 33.1, "mean_absolute_difference_in_changes_between_members_as_percent_of_their_mean_size": 14.6}}}]}